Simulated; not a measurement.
{"material": "amorphous La₀.₆Al₀.₄O₁.₅ on SiGe", "family": "amorphous insulators on silicon, germanium and other cubic channels", "design": {"channel": "SiGe", "host": "La", "guest": "Al", "share": 0.4, "nitrogen": 0}, "what": "one cell of amorphous La₀.₆Al₀.₄O₁.₅", "formula": "Al16La24O60", "method": "Quenched from the melt with the learned potential PET-MAD, which also gave the vibrations, and relaxed with its cell in r²SCAN (our DFT code). The gap with vibrations is from one snapshot, so its difference from the gap at rest is noisy. A gap is at Γ. It passes over one filled level for every 20 anions, and up to as many empty ones that are spread over fewer than ten atoms. The optical permittivity is from r²SCAN in VASP.", "check_against_measurements": {"summary": "This method failed its check, against internal photoemission from one group on 12 channels and photoemission from seven groups on silicon. Between channels, a change in the insulator's conduction edge over the channel's valence edge was 0.68 eV off (root mean square), where 0.5 was allowed and predicting no change gives 0.70. A change of insulator was 0.69 eV off for electrons, against 0.64, and 0.87 for holes, against 0.92. Without silica, both were about twice as far off as predicting no change. Against internal photoemission, the conduction edges of insulators other than silica lay 0.5 eV too low on silicon, on average, and 0.5 eV too high on germanium. Barriers for holes were 0.7 eV too high on average, and Al₂O₃'s and HfO₂'s on silicon 0.9 to 2.3 eV too high. Nine of the alloy channels weren't compared, SiGe among them. The channel's gap, which the barrier for electrons subtracts, is unchecked, as are the density, the permittivity and the bonds.", "properties": {}}, "caveats": ["By our own rule, a cell is partly crystallised if its cations' strongest Bragg peak is over half a perfect crystal's. Glassy ones have 0.15 to 0.4 of it, and some lie between.", "The hybrid's gaps of these glasses can miss those of real films by about 2 eV either way. Silica's is 9.9 eV against a measured 8.9 (Afanas'ev and Stesmans, 2000)."], "quench_ps": 13.8, "partly_crystallised": false, "density_g_cm3": 5.248, "optical_permittivity_zz": 3.681, "gap_ev": {"r2scan": 4.216, "hse06": 5.245, "dielectric_dependent_pbe0": 6.177, "dielectric_dependent_pbe0_with_vibrations": 5.999}, "cations": {"Al": {"anions_around": 4.125, "median_bond_angstrom": 1.768}, "La": {"anions_around": 7.167, "median_bond_angstrom": 2.498}}, "largest_force_left_ev_angstrom": 0.047, "structure_from_learned_potential": {"lattice_angstrom": [[11.4, 0.0, 0.0], [0.0, 11.4, 0.0], [0.0, 0.0, 11.4]], "sites_fractional": [["O", 0.9164, 0.5256, 0.9456], ["Al", 0.1994, 0.2751, 0.4636], ["La", 0.6336, 0.7696, 0.3878], ["Al", 0.8728, 0.8718, 0.6447], ["O", 0.2619, 0.8196, 0.5794], ["O", 0.8937, 0.9881, 0.537], ["O", 0.7675, 0.7825, 0.5771], ["Al", 0.3706, 0.1466, 0.6316], ["Al", 0.9168, 0.9417, 0.388], ["La", 0.258, 0.2028, 0.1253], ["O", 0.6217, 0.8097, 0.172], ["O", 0.2443, 0.312, 0.3244], ["Al", 0.156, 0.0482, 0.3232], ["La", 0.6659, 0.0322, 0.6032], ["O", 0.2795, 0.116, 0.7516], ["O", 0.449, 0.2913, 0.1918], ["O", 0.0158, 0.7313, 0.8957], ["O", 0.3837, 0.0529, 0.0516], ["La", 0.4255, 0.533, 0.4207], ["O", 0.0941, 0.3767, 0.5211], ["La", 0.4257, 0.9094, 0.1956], ["Al", 0.7087, 0.105, 0.3161], ["O", 0.5847, 0.4768, 0.7662], ["O", 0.4419, 0.7384, 0.051], ["O", 0.5152, 0.5108, 0.0466], ["La", 0.3791, 0.4705, 0.8027], ["O", 0.2309, 0.5616, 0.9002], ["La", 0.7068, 0.4767, 0.9266], ["O", 0.8579, 0.0618, 0.3134], ["Al", 0.1522, 0.197, 0.7838], ["O", 0.6713, 0.0649, 0.9778], ["O", 0.0823, 0.3183, 0.1298], ["La", 0.0976, 0.4085, 0.9496], ["O", 0.571, 0.2858, 0.9763], ["O", 0.5615, 0.6223, 0.5341], ["O", 0.6868, 0.6611, 0.0037], ["O", 0.4167, 0.6782, 0.7985], ["Al", 0.9509, 0.6072, 0.0747], ["O", 0.2657, 0.5379, 0.6312], ["O", 0.7707, 0.6133, 0.3749], ["O", 0.7038, 0.2038, 0.1955], ["La", 0.6063, 0.7071, 0.7089], ["La", 0.0856, 0.8751, 0.0409], ["O", 0.4032, 0.8102, 0.3863], ["La", 0.2928, 0.607, 0.1025], ["O", 0.0948, 0.5613, 0.1041], ["Al", 0.3952, 0.8805, 0.525], ["O", 0.9269, 0.7488, 0.1324], ["O", 0.3544, 0.03, 0.5345], ["Al", 0.5701, 0.6609, 0.1129], ["O", 0.9118, 0.3124, 0.3216], ["O", 0.2285, 0.7994, 0.1818], ["La", 0.1936, 0.7127, 0.7567], ["O", 0.5402, 0.6061, 0.2607], ["O", 0.1001, 0.0615, 0.1817], ["O", 0.7977, 0.945, 0.7576], ["O", 0.0075, 0.64, 0.3743], ["O", 0.5343, 0.8802, 0.8708], ["O", 0.0911, 0.1913, 0.9236], ["Al", 0.4681, 0.3653, 0.0609], ["O", 0.3283, 0.2669, 0.5468], ["O", 0.8428, 0.8217, 0.3394], ["O", 0.0386, 0.1425, 0.6936], ["O", 0.5519, 0.3754, 0.429], ["O", 0.7745, 0.2011, 0.6837], ["La", 0.7434, 0.8651, 0.014], ["La", 0.8819, 0.1182, 0.8466], ["La", 0.9351, 0.1786, 0.1503], ["La", 0.1304, 0.9833, 0.5977], ["O", 0.874, 0.5387, 0.192], ["Al", 0.8837, 0.6817, 0.2802], ["La", 0.7332, 0.4225, 0.315], ["O", 0.8018, 0.6177, 0.7571], ["Al", 0.1407, 0.4515, 0.6492], ["O", 0.5161, 0.1632, 0.6781], ["Al", 0.4138, 0.7899, 0.9066], ["O", 0.9158, 0.9915, 0.0106], ["O", 0.2562, 0.5705, 0.3032], ["Al", 0.6836, 0.2033, 0.0421], ["La", 0.4825, 0.0755, 0.889], ["O", 0.3284, 0.3585, 0.9916], ["La", 0.9113, 0.2259, 0.5113], ["O", 0.0139, 0.8128, 0.6519], ["O", 0.0321, 0.5455, 0.7157], ["O", 0.3061, 0.0611, 0.2938], ["O", 0.5355, 0.8722, 0.5862], ["O", 0.8144, 0.2685, 0.9879], ["O", 0.6994, 0.1804, 0.4525], ["La", 0.6389, 0.3461, 0.6157], ["O", 0.1187, 0.1425, 0.4455], ["O", 0.1799, 0.3472, 0.7571], ["O", 0.2658, 0.8397, 0.9043], ["La", 0.8792, 0.6055, 0.5496], ["La", 0.455, 0.1987, 0.3652], ["Al", 0.9395, 0.6201, 0.8228], ["O", 0.5832, 0.0167, 0.328], ["La", 0.1893, 0.7457, 0.3755], ["O", 0.0754, 0.9285, 0.3862], ["O", 0.8046, 0.4139, 0.5226], ["La", 0.0722, 0.4483, 0.2872]]}, "structure_after_r2scan": {"lattice_angstrom": [[11.323, -0.137, -0.098], [-0.137, 11.531, -0.034], [-0.098, -0.034, 11.454]], "sites_fractional": [["O", 0.9154, 0.5279, 0.9463], ["Al", 0.2049, 0.2784, 0.4702], ["La", 0.6304, 0.7651, 0.3874], ["Al", 0.8728, 0.8735, 0.639], ["O", 0.2608, 0.8226, 0.5775], ["O", 0.8922, 0.9879, 0.5308], ["O", 0.7657, 0.7802, 0.5744], ["Al", 0.3748, 0.1473, 0.6342], ["Al", 0.9149, 0.9405, 0.3832], ["La", 0.2572, 0.1973, 0.1164], ["O", 0.6226, 0.8092, 0.1742], ["O", 0.2558, 0.3248, 0.3373], ["Al", 0.1556, 0.0519, 0.3226], ["La", 0.6681, 0.0345, 0.6011], ["O", 0.2838, 0.1196, 0.7537], ["O", 0.4477, 0.2915, 0.1894], ["O", 0.0197, 0.7335, 0.8888], ["O", 0.379, 0.0493, 0.0476], ["La", 0.4213, 0.5238, 0.4175], ["O", 0.0949, 0.3728, 0.5252], ["La", 0.4244, 0.9121, 0.1954], ["Al", 0.7075, 0.1071, 0.3121], ["O", 0.5825, 0.474, 0.7652], ["O", 0.4409, 0.7392, 0.0493], ["O", 0.5129, 0.5114, 0.0463], ["La", 0.3762, 0.4718, 0.8057], ["O", 0.2308, 0.5612, 0.9067], ["La", 0.7017, 0.482, 0.9297], ["O", 0.852, 0.054, 0.3051], ["Al", 0.1559, 0.1966, 0.7871], ["O", 0.6693, 0.0673, 0.9821], ["O", 0.0872, 0.3168, 0.1335], ["La", 0.0955, 0.4073, 0.9526], ["O", 0.5759, 0.292, 0.9793], ["O", 0.5538, 0.6255, 0.5318], ["O", 0.6838, 0.6637, 0.0053], ["O", 0.4173, 0.6782, 0.7983], ["Al", 0.95, 0.6014, 0.0803], ["O", 0.262, 0.5377, 0.6365], ["O", 0.7655, 0.6093, 0.3731], ["O", 0.7058, 0.2084, 0.1949], ["La", 0.6047, 0.709, 0.7058], ["La", 0.0864, 0.8715, 0.0365], ["O", 0.3997, 0.8202, 0.3841], ["La", 0.2939, 0.6082, 0.1073], ["O", 0.0937, 0.5552, 0.1086], ["Al", 0.3945, 0.8853, 0.5237], ["O", 0.9323, 0.7424, 0.1354], ["O", 0.3554, 0.0331, 0.5351], ["Al", 0.5672, 0.6637, 0.1131], ["O", 0.9153, 0.3081, 0.324], ["O", 0.2276, 0.7992, 0.1787], ["La", 0.1944, 0.7124, 0.7529], ["O", 0.5237, 0.612, 0.2573], ["O", 0.0978, 0.0623, 0.1812], ["O", 0.7976, 0.9474, 0.7492], ["O", 0.0063, 0.6348, 0.3767], ["O", 0.5385, 0.879, 0.8748], ["O", 0.0975, 0.1896, 0.9267], ["Al", 0.4677, 0.3651, 0.0598], ["O", 0.3348, 0.2689, 0.5552], ["O", 0.8448, 0.8148, 0.3407], ["O", 0.0414, 0.1369, 0.6964], ["O", 0.5553, 0.374, 0.4311], ["O", 0.7808, 0.2029, 0.6829], ["La", 0.7388, 0.8675, 0.0159], ["La", 0.8842, 0.1162, 0.8462], ["La", 0.9357, 0.1782, 0.1518], ["La", 0.1309, 0.9846, 0.5951], ["O", 0.8684, 0.5343, 0.1922], ["Al", 0.8819, 0.6764, 0.2816], ["La", 0.7371, 0.4139, 0.3193], ["O", 0.7994, 0.6186, 0.7574], ["Al", 0.1358, 0.4505, 0.6535], ["O", 0.5223, 0.1605, 0.6811], ["Al", 0.4151, 0.7884, 0.9058], ["O", 0.9158, 0.986, 0.0058], ["O", 0.2532, 0.5759, 0.3081], ["Al", 0.6865, 0.2068, 0.0409], ["La", 0.4815, 0.0696, 0.888], ["O", 0.3283, 0.3529, 0.9865], ["La", 0.9147, 0.2272, 0.5151], ["O", 0.0137, 0.8154, 0.6457], ["O", 0.0286, 0.5441, 0.7169], ["O", 0.3054, 0.0649, 0.2905], ["O", 0.5359, 0.8752, 0.5858], ["O", 0.8216, 0.2643, 0.9869], ["O", 0.7025, 0.1811, 0.4488], ["La", 0.6417, 0.3444, 0.6185], ["O", 0.123, 0.1463, 0.4439], ["O", 0.174, 0.3472, 0.7604], ["O", 0.2692, 0.8404, 0.8987], ["La", 0.8774, 0.6087, 0.5494], ["La", 0.454, 0.2001, 0.3642], ["Al", 0.9387, 0.6193, 0.8236], ["O", 0.5775, 0.0229, 0.3214], ["La", 0.1865, 0.7497, 0.3729], ["O", 0.075, 0.9321, 0.3838], ["O", 0.8088, 0.4137, 0.524], ["La", 0.0777, 0.4458, 0.2918]]}, "run_times": ["r²SCAN and HSE06 on the channel's crystal in our DFT code (8 atoms): 40 s on 16 vCPUs (AMD EPYC).", "melt, quench and vibrations of the glass with PET-MAD, 6 runs (100 atoms): 806 to 864 s each on 4 vCPUs (Intel Xeon).", "r²SCAN relaxation of the glass in our DFT code, 6 runs (100 atoms): 93 to 363 s each on 16 vCPUs (AMD EPYC, Intel Xeon).", "levels of the glass in our DFT code, once with HSE06 and twice with dielectric-dependent PBE0, 6 runs (100 atoms): 216 to 385 s each on 16 vCPUs (AMD EPYC).", "melt and quench of the insulator on the channel with PET-MAD, 10 runs (224 atoms): 585 to 1,406 s each on 16 vCPUs (AMD EPYC, Intel Xeon).", "r²SCAN relaxation of the stack in our DFT code, 10 runs (224 atoms): 235 to 624 s each on 16 vCPUs (AMD EPYC, Intel Xeon)."]}